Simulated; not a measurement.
{"formula": "Na2WO4", "space_group": "Fd-3m", "property": "relaxed structure and ground state", "method": {"name": "rev-vdW-DF2", "program": "VASP 6.6.1", "in_general": "The crystal is relaxed with density functional theory in VASP, a plane-wave PAW code, using rev-vdW-DF2, a nonlocal van der Waals functional, with spin. DFT starts from a learned potential's guess (PET-MAD or PET-OMat) where that lies near the starting structure, and from the starting structure too where the guess goes far. A few collinear magnetic orders are tried wherever a moment survives, and the relaxation keeps the starting symmetry unless such an order lowers it. All this is at 0 K, for perfectly ordered crystals, without zero-point energy, spin–orbit coupling or a Hubbard U. VASP gives the energies, forces and stresses, and our own optimiser moves the atoms and the cell, with the stress corrected for the finite cutoff."}, "structure": {"origin_choice": 2, "cell": {"a": 9.141}, "sites": [["Na", "16c", 0, 0, 0], ["W", "8b", 0.375, 0.375, 0.375], ["O", "32e", 0.2615, 0.2615, 0.2615]], "relaxed_in": "rev-vdW-DF2", "starting_structure": "a measured one from the Crystallography Open Database", "before_relaxation": {"space_group": "Fd-3m", "origin_choice": 2, "cell": {"a": 9.13}, "sites": [["Na", "16c", 0, 0, 0], ["W", "8b", 0.375, 0.375, 0.375], ["O", "32e", 0.2622, 0.2622, 0.2622]]}}, "values": {"volume_Å3_per_atom": 13.64, "density_g_per_cm3": 5.11, "formation_energy_eV_per_atom": -2.281, "band_gap_eV": 5.02, "least_direct_gap_eV": 5.02, "magnetic_order": "none"}, "measured": ["Measured at 298 K: a = 9.130 Å (Fortes, Acta Crystallographica E, 2015; COD 2240656). The relaxed volume is 0.4% larger. In the measured cell, the relaxed fractional coordinates put every atom within 0.02 Å of its measured place."], "notes_on_the_results": {"notes": ["Relaxed Na₂WO₄: space group Fd-3m, 14 atoms in the primitive cell, 13.64 Å³ per atom, 5.11 g/cm³", "Neighbours: Na has 6 O at 2.40 Å [NaO₆ octahedron, angles 85 to 95°]. W has 4 O at 1.80 Å [WO₄ tetrahedron]. O has 1 W at 1.80 Å and 3 Na at 2.40 Å. The shortest Na–Na distance is 3.23 Å, Na–W 3.79 Å and W–W 3.96 Å.", "Formation energy: −2.281 eV per atom, from bcc Na (space group Im-3m), bcc W (space group Im-3m) and O₂ molecules.", "Magnetism: no moments survive from a start with parallel spins.", "Band gap (rev-vdW-DF2): 5.02 eV, direct, at Γ."]}, "run_times": {"this_calculation": ["VASP, rev-vdW-DF2 single point, 2 runs (14 atoms): 45 s (3×3×3 k-mesh, spin-polarised, light settings) and 66 s (5×5×5 k-mesh) on 16 vCPUs (AMD EPYC).", "The learned potential PET-OMat, finite-difference Hessian to precondition DFT's relaxation (14 atoms): 8 s on 4 vCPUs (AMD EPYC).", "VASP, rev-vdW-DF2 relaxation (14 atoms, 3×3×3 k-mesh, 3 steps): 1.7 min on 16 vCPUs (Intel Xeon).", "VASP, rev-vdW-DF2 single point with band energies (14 atoms, 4×4×4 k-mesh, bands at 34 k-points): 31 s on 16 vCPUs (AMD EPYC).", "Together these used 66 vCPU-minutes."]}}